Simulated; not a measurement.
{"formula": "VNi4Pt4", "space_group": "P1", "property": "orbital make-up of the electronic states", "method": {"name": "r²SCAN, with Löwdin's projections of the states", "program": "our DFT code", "known_error": "In our tests on 61 crystals, our DFT code and VASP agreed within 0.05 eV on a centre and 1 point on a share nine times in ten, but another choice of orbitals often changes a share by 10 to 60% of itself, and typically moves a centre by 0.1 eV, or by 0.3 for an early metal's d and 0.7 for a metal's p."}, "notes": ["Our DFT code projects the states on free atoms' orbitals, made orthogonal by Löwdin's method, and our own script averages over energy, so counts and shares are approximate.", "A shell's centre is the mean energy of the middle 80% of its filled states, over all its element's atoms, and its marks are the means around their 10% and 90% points. Its count includes its share of the bonds, so a formally empty shell has one too.", "Energies are from the Fermi level, and states are counted down to −12 eV, or −17 for V 3d. A shell may have gaps between its marks, so its centre is a mean and needn't be a level. Weight in a distant band can pull a mark far out, and the centre too.", "Densities of states are of both spins, and are converged to about 5%, except beside narrow peaks and in dips. Those at the Fermi level are averaged over about 0.1 eV, so beside a steep edge they take in its tail.", "The rest of the states lies in shells that aren't named, such as most elements' outer s, or in no orbital, as between the atoms. Most metals' empty p shells aren't projected on, so their neighbours' counts and shares take in part of that weight.", "These states are calculated without spin–orbit coupling, which would split Pt 5d.", "The remaining notes are on the crystal's structure and ground state.", "r²SCAN can give a metal moments that are too large, or that the real one lacks, and can choose the wrong order."], "values": {"filled_shells": {"V 3d": {"electrons_per_atom": 3.8, "centre_eV": -2.58, "lower_mark_eV": -5.7, "upper_mark_eV": -0.4}, "Ni 3d": {"electrons_per_atom": 8.8, "centre_eV": -2.02, "lower_mark_eV": -4.2, "upper_mark_eV": -0.6}, "Pt 5d": {"electrons_per_atom": 9.0, "centre_eV": -4.01, "lower_mark_eV": -6.2, "upper_mark_eV": -1.2}}, "states_at_the_fermi_level_per_eV_per_atom": 0.98, "mean_states_per_eV_per_atom_in_ranges_from_the_fermi_level": {"−1.5 to 0 eV": 1.46, "−0.3 to 0 eV": 0.93, "0 to 0.3 eV": 1.07, "0 to 1.5 eV": 0.83}, "shares_at_the_fermi_level_percent": {"Ni 3d": 53, "Pt 5d": 24, "V 3d": 13, "the rest": 10}, "states_at_the_fermi_level_per_eV_per_atom_of_its_element": {"V 3d": 1.16, "Ni 3d": 1.17, "Pt 5d": 0.53}}, "structure": {"cell": {"a": 4.545, "b": 4.597, "c": 5.945, "alpha": 82.73, "beta": 74.79, "gamma": 79.41}, "sites": [["V", "1a", 0, 0, 0], ["Ni", "1a", 0.1097, 0.2273, 0.555], ["Ni", "1a", 0.2238, 0.4576, 0.1109], ["Ni", "1a", 0.3303, 0.6791, 0.6645], ["Ni", "1a", 0.8846, 0.7706, 0.4475], ["Pt", "1a", 0.421, 0.8955, 0.2321], ["Pt", "1a", 0.538, 0.1178, 0.7755], ["Pt", "1a", 0.6827, 0.3279, 0.3336], ["Pt", "1a", 0.8035, 0.5536, 0.8817]], "relaxed_in": "r²SCAN", "starting_structure": "a calculated one from the Alexandria database"}, "ground_state": {"method": "r²SCAN", "program": "our DFT code", "energy_above_hull_meV_per_atom": 55, "magnetic_order": "ferrimagnetic"}, "notes_on_the_results": {"notes": ["Within 1.5 eV of the Fermi level the density of states, per eV and atom and averaged over about 0.1 eV, is highest (2.05) at −1.45 eV. Within 1.5 eV of the Fermi level it is lowest (0.53) at +1.40 eV."]}, "run_times": {"this_property": ["Our DFT code, r²SCAN single point with density of states (9 atoms, 384 k-points, 2,700-point k-mesh for the density of states, spin-polarised): 9.6 min on 16 vCPUs (Intel Xeon)."]}}